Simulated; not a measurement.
{"material": "amorphous In₈Se₇₂Te₂₀", "nominal_atomic_percent": {"In": 8.0, "Se": 72.0, "Te": 20.0}, "how_its_cells_were_made": "A learned potential (a NEP) cooled 6 melts of about 100 atoms (starting temperature 1200 K) at 0.7 K/ps, under 0.3 GPa, and another, PET-MAD, annealed them. VASP, in r²SCAN+rVV10 without spin, then relaxed each glass's atoms and volume at 0 K. The melts were cooled under a load, which was chosen to bring six trial glasses near their measured densities. So fast a quench leaves more disorder than a real glass has, and the composition may really crystallise or unmix.", "cell": "Number 3 of 6. One cell's values scatter about the glass's.", "atoms_in_the_cell": {"In": 8, "Se": 72, "Te": 20}, "structure": {"method": "A learned potential's quench, last relaxed in r²SCAN+rVV10 by our DFT code.", "cubic_cell_side_angstrom": 14.623, "positions_angstrom": {"In": [[0.03, 1.67, 10.38], [6.27, 8.23, 13.25], [13.05, 7.16, 12.87], [10.0, 8.63, 11.87], [2.57, 13.82, 8.26], [1.42, 9.79, 8.52], [4.31, 1.68, 11.08], [2.55, 2.81, 8.19]], "Se": [[10.11, 13.76, 5.5], [14.29, 4.65, 8.16], [3.18, 4.93, 6.91], [3.76, 4.85, 0.92], [8.86, 1.06, 6.02], [10.06, 5.59, 7.69], [9.18, 10.7, 2.82], [4.53, 1.06, 8.54], [9.86, 2.85, 4.84], [4.95, 1.91, 4.78], [11.79, 12.1, 10.06], [12.84, 3.45, 9.56], [10.23, 0.21, 1.98], [2.43, 7.69, 13.38], [14.62, 0.91, 12.9], [1.13, 13.74, 4.57], [7.72, 2.47, 9.68], [7.45, 13.64, 8.04], [12.08, 14.15, 6.75], [11.4, 14.3, 8.94], [8.26, 10.51, 6.38], [8.37, 3.35, 3.14], [1.68, 12.32, 1.06], [4.18, 6.54, 12.2], [6.7, 12.3, 6.3], [6.84, 10.27, 2.63], [3.53, 7.77, 5.32], [10.53, 6.61, 13.42], [6.33, 3.34, 11.37], [10.08, 3.82, 12.06], [8.62, 10.16, 13.56], [12.64, 0.22, 1.74], [4.84, 7.54, 3.44], [11.16, 14.02, 12.8], [2.19, 3.27, 10.79], [14.2, 3.71, 5.94], [2.94, 2.8, 3.99], [11.53, 6.89, 9.01], [7.27, 3.99, 6.82], [7.58, 7.37, 11.09], [3.85, 10.6, 8.1], [12.33, 9.78, 12.5], [0.1, 11.97, 7.81], [2.36, 13.04, 10.72], [7.13, 7.35, 4.33], [6.14, 1.29, 14.1], [5.67, 1.03, 1.77], [1.99, 14.21, 2.45], [14.57, 6.96, 10.72], [6.37, 13.1, 10.06], [0.51, 8.15, 6.72], [7.2, 14.08, 2.63], [9.58, 1.75, 10.94], [11.54, 5.51, 3.93], [13.23, 2.36, 2.3], [6.86, 6.96, 0.81], [14.55, 12.58, 10.45], [2.94, 2.76, 1.64], [0.98, 9.11, 2.83], [13.38, 4.26, 12.76], [12.17, 11.39, 3.17], [10.17, 8.88, 9.15], [12.5, 9.54, 4.57], [4.41, 14.61, 13.01], [13.8, 5.58, 4.59], [0.64, 1.0, 7.88], [14.14, 7.51, 0.63], [5.13, 10.54, 13.42], [0.41, 5.39, 1.23], [3.22, 13.48, 5.69], [0.3, 9.29, 10.78], [3.95, 7.33, 9.94]], "Te": [[6.94, 8.36, 6.72], [6.27, 4.56, 0.2], [5.17, 5.53, 8.36], [1.24, 4.36, 13.64], [12.26, 10.5, 8.2], [3.61, 10.41, 5.53], [6.09, 12.17, 1.11], [9.66, 13.23, 14.61], [8.13, 11.37, 10.77], [13.75, 13.2, 13.05], [12.39, 10.44, 0.62], [6.26, 4.21, 4.6], [9.95, 9.01, 1.0], [10.03, 2.6, 14.34], [6.34, 9.32, 9.89], [10.16, 6.93, 5.55], [2.74, 10.01, 12.4], [0.41, 10.14, 5.13], [12.24, 4.09, 0.56], [3.05, 10.41, 2.06]]}}, "density": {"method": "The volume that VASP's r²SCAN+rVV10 gave after the learned potential's quench.", "known_error": "It was about 4% under the measured density in 32 chalcogenide glasses and films.", "g_per_cm3": 4.86}, "thermal_conductivity": {"method": "Calculated by the harmonic theory of Allen and Feldman, in r²SCAN+rVV10 without spin, by our plane-wave PAW DFT code. That relaxed the cell's atoms again at its volume, to 0.003 eV/Å, and found its force constants by perturbation theory, at 300 eV and Γ. They were interpolated to 4×4×4 wavevectors, with the long-ranged forces of the Born charges. A mode's diffusivity sums its couplings to the others by the heat flux, and we gave that sum's delta function a Gaussian's standard deviation of 0.32 meV, which is four spacings of the lower half of the modes. The modes have Bose–Einstein statistics, and the structure is frozen at every temperature. Anharmonicity, the long free paths of sound waves, any electrons' heat and a film's interfaces are left out.", "known_error": "It usually reads low, and it failed its check on changes. For about 35 chalcogenide glasses and films at room temperature, it gave a median of about 0.75 of the measured value, and 0.6 to 1.15 for eight in ten. Most bulk selenides read about 0.7, as did Ge₂Sb₂Te₅, the best-measured film, while one laboratory's films and two Te-rich glasses mostly read high. It followed the changes among bulk Ge–Ga–Se glasses, but among like tellurides it did worse than assuming none. Other temperatures are unchecked, and many such glasses soften or crystallise below 600 K.", "cautions": ["Some of these results are doubtful; see the notes after them."], "at_300_k_w_per_m_k": 0.134, "along_x_y_and_z_at_300_k_w_per_m_k": [0.131, 0.137, 0.134], "by_temperature_w_per_m_k": {"100 K": 0.125, "150 K": 0.13, "200 K": 0.132, "250 K": 0.133, "300 K": 0.134, "400 K": 0.135, "500 K": 0.135, "600 K": 0.135}, "notes_on_the_results": {"cautions": ["In this cell, some interpolated modes away from Γ are imaginary, and are left out."]}}, "dielectric_response": {"method": "Perturbation theory in r²SCAN+rVV10 by our DFT code, on one shifted k-point, with the ions' part from the harmonic modes at Γ. One soft mode can dominate that part in a cell.", "known_error": "These weren't checked against measurements, and defect levels in a quenched cell's gap can inflate them. In 99 chalcogenide cells the electronic constant was a median 6% above that of a method in VASP, and the static one 9%. In this cell, the program warned that the k-points may be too few for this response.", "electronic_dielectric_constant": 10.0, "static_dielectric_constant": 27.6, "mean_born_charges_e": {"In": 2.98, "Se": -0.71, "Te": 1.35}}, "run_times": ["r²SCAN+rVV10 relaxation, perturbation theory with a field and Allen–Feldman sums in our DFT code (100 atoms): 1,423 s on 16 vCPUs (AMD EPYC)."]}